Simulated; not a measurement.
{"formula": "AuSn4", "space_group": "Ccce", "property": "an error bar on a formation energy", "method": {"name": "BEEF-vdW's ensemble, starting from the crystal as relaxed in r²SCAN", "program": "VASP 6.6.1", "settings": {"compare": "elements"}, "run_in": "BEEF-vdW", "as_run": ["Energies in BEEF-vdW, by VASP. Each spread is one standard deviation over its ensemble of functionals, with the structures and densities held.", "The crystal was relaxed again in BEEF-vdW, and its volume grew by 7.0%."], "by_quantity": ["formation energy: BEEF-vdW, with its ensemble's spread"], "in_general": "The crystal, its elements and competing phases are relaxed in BEEF-vdW, which has an ensemble of variants (Wellendorff et al., 2012). All variants are GGAs with the same dispersion, so their spread misses shared errors. Of our 124 nonmagnetic compounds, 65% had a measured enthalpy within one spread. BEEF-vdW's formation enthalpies averaged 0.18 eV per atom too shallow for insulators, 0.12 for carbides, nitrides and borides, and about right for intermetallics. VASP gives the energies, their parts, forces and stresses, and ASE makes the ensemble's members from the parts. Our own scripts step the structures to their minima, take differences between phases, and work out the members' spread and shares."}, "notes": ["Energies in BEEF-vdW, by VASP. Each spread is one standard deviation over its ensemble of functionals, with the structures and densities held.", "It wasn't set against any competing phase."], "values": {"formation_energy_in_BEEF-vdW_in_eV_per_atom": -0.032, "spread_of_the_formation_energy_over_BEEF-vdW's_ensemble_in_eV_per_atom": 0.09}, "structure": {"origin_choice": 2, "cell": {"a": 6.577, "b": 11.854, "c": 6.538}, "sites": [["Au", "4a", 0, 0.25, 0.25], ["Sn", "16i", 0.1647, 0.1194, 0.5852]], "relaxed_in": "r²SCAN", "starting_structure": "a calculated one from the Materials Project"}, "notes_on_the_results": {"notes": ["The crystal was relaxed again in BEEF-vdW, and its volume grew by 7.0%.", "Formation energy: −0.032 eV per atom, with a spread of 0.090, from fcc Au (space group Fm-3m) and grey Sn (space group Fd-3m)."], "on_the_method": {"uncertainty_of_the_calculation": {"formation energy": "0.09 eV per atom"}}}, "run_times": {"this_calculation": ["VASP, BEEF-vdW single point, 2 runs (10 atoms): 29 s (16 k-points, light settings) and 6.3 min (180 k-points) on 16 vCPUs.", "The learned potential PET-OMat, finite-difference Hessian to precondition DFT's relaxation (10 atoms): 11 s on 4 vCPUs (AMD EPYC).", "VASP, BEEF-vdW relaxation (10 atoms, 96 k-points, 4 steps): 5.9 min on 16 vCPUs (Intel Xeon).", "VASP, BEEF-vdW single point with its error ensemble, 3 runs: from 13 s (1 atom, 18×18×18 k-mesh) to 6.0 min (10 atoms, 180 k-points) on 16 vCPUs (AMD EPYC), summing to 6.7 min.", "Together these used 5.2 vCPU-hours."]}}